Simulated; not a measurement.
{"reaction": "ReMe(CO)5 → ReMe(CO)4 + CO", "what": "Loss of CO from pentacarbonyl(methyl)rhenium as a neutral molecule, in the gas", "ligands": {"Me": "methyl", "CO": "carbonyl"}, "about": "Each species is calculated as one uncharged molecule in vacuum, in its lowest form found, whatever its form in a real solid, liquid or vapour. Molecules are chosen to fill series, and some have never been made.", "series": ["Loss of CO from Re(CO)5Z as a neutral molecule, in the gas"], "method": {"program": "The DFT code, in Gaussian basis sets, with all electrons and scalar relativity (X2C).", "structures": "Shapes, conformers and spins were searched with the learned potential OrbMol-v2. The lowest few of each spin were then relaxed in PBE0-D3(BJ), which also gave the harmonic vibrations. That used x2c-TZVPPall on C and H, and the energies' basis on other atoms.", "energies": "Single points on those structures, each with a search for lower electronic states, in x2c-TZVPPall (quadruple zeta from K on) with added diffuse functions, and with no counterpoise correction. Open shells are unrestricted, and so is a singlet where that lowers it. Each species has the spin that is lowest in ωB97M-V, which is the main method. ωB97M(2) is a double hybrid. Its second-order term can fail badly for a partly filled d shell, above all in the first row.", "CCSD(T)": "On restricted Hartree–Fock orbitals, in x2c-TZVPPall, plus MP2's change on going to x2c-QZVPPall with added diffuse functions. Hf to Hg instead have cc-pwCVTZ-PP and cc-pwCVQZ-PP, with core potentials. The valence is correlated, with any shells just under it, and the rest is frozen. It isn't extrapolated to a complete basis.", "thermal_terms": "An ideal gas at 1 bar, of rigid rotors with PBE0-D3(BJ)'s unscaled harmonic vibrations. The entropy of modes under about 100 cm⁻¹ is damped by Grimme's formula. Only one conformer counts, so entropies and free energies of floppy molecules are rough. All the methods share these terms, and the spin–orbit shift.", "charges_and_bond_orders": "Intrinsic charges and spin populations come from the DFT code's own form of intrinsic atomic orbitals, and bond orders are Wiberg–Mayer indices in similar orbitals.", "spin_orbit_coupling": "Its shift is that of self-consistent two-component PBE0, in a triple-zeta basis with spin–orbit core potentials on heavy atoms. A light degenerate radical has its first-order lowering instead, and a free F, Cl or Br atom has its hydride's shift plus that lowering (an atom's from the DFT code's built-in PBE atom)."}, "check_against_measurements": "This reaction counts as unchecked, as the check had too few cases like it. On 25 measured binding enthalpies of neutral ligands (mostly CO on transition metals, and amines and ethers on group 13), ωB97M-V is off by a mean of 13 kJ/mol (12%), and misses the marks that were set beforehand.", "check_of_the_search": "Of 139 random reactions that were searched again, with 2.5 times the effort and other random starts, 0 of 263 species and 2 of 32 saddles came out over 4 kJ/mol lower. The largest fall in a barrier was 41 kJ/mol (13%). The reaction enthalpies moved by a mean of 0.1 kJ/mol (0.04%). That leaves out 1 whose repeat hadn't ended.", "products_less_reactants": {"enthalpy_at_298_K_kJ_per_mol": {"ωB97M-V": 151.1, "PBE0-D3(BJ)": 162.0, "r²SCAN-D4": 165.5, "ωB97M(2)": 162.4, "CCSD(T)": 151.9}, "agreement": "The 5 values agree on its sign. They span 14 kJ/mol, or 10% of ωB97M-V's.", "its_parts_kJ_per_mol": {"ωB97M-V electronic energy": 162.7, "spin–orbit shift": -1.9, "PBE0-D3(BJ) zero-point energy": -11.8, "heating to 298 K": 2.1}, "PBE0-D3(BJ)_entropy_at_298_K_J_per_mol_K": 154, "ωB97M-V_Gibbs_energy_at_1_bar_kJ_per_mol": {"298 K": 105, "500 K": 72, "700 K": 38}, "D3(BJ)_dispersion's_part_of_PBE0's_value_kJ_per_mol": 7.0}, "the_broken_bond_in_PBE0-D3(BJ)": {"ligand": "CO", "distances_Å": {"Re–C": 1.99}, "bond_order": 0.81, "relaxed_force_constant_N_per_m": 266, "ligand's_intrinsic_charge_e": -0.01, "ligand's_Bader_charge_e": -0.18, "electronic_energy_to_part_the_unrelaxed_fragments_kJ_per_mol": 228, "their_relaxation_afterwards_kJ_per_mol": {"the rest": -54, "the ligand": -1}}, "ceilings_on_the_rate": {"method": "A rough ceiling, as no path was searched: the equilibrium constant, times the rate at which the two products would rejoin if every collision of hard spheres 5 Å across did so, and at most kT/h. A barrier to rejoining, a change of spin or the need to line up makes the real rate lower, perhaps by powers of ten. It's the forward rate alone, in the high-pressure limit, so a small molecule at a reactor's pressure can be far slower, and a surface far faster. The rates aren't checked against measurements, and an error of 10 kJ/mol changes one 8-fold at 300 °C. The methods share their entropies, whose error can be tenfold too, and isn't in the spread.", "200 °C": {"log10_of_the_rate_per_s": {"ωB97M-V": 1.5, "PBE0-D3(BJ)": 0.3, "r²SCAN-D4": -0.1, "ωB97M(2)": 0.2, "CCSD(T)": 1.4}, "spread_across_methods_in_powers_of_ten": 1.6, "in_ωB97M-V": {"set_by": "the products' parting", "ΔH_kJ_per_mol": 150, "log10_of_the_prefactor_of_exp(−ΔH/RT)_per_s": 18.1}}, "300 °C": {"log10_of_the_rate_per_s": {"ωB97M-V": 4.4, "PBE0-D3(BJ)": 3.4, "r²SCAN-D4": 3.1, "ωB97M(2)": 3.4, "CCSD(T)": 4.4}, "spread_across_methods_in_powers_of_ten": 1.3, "in_ωB97M-V": {"set_by": "the products' parting", "ΔH_kJ_per_mol": 150, "log10_of_the_prefactor_of_exp(−ΔH/RT)_per_s": 18.1}}, "400 °C": {"log10_of_the_rate_per_s": {"ωB97M-V": 6.5, "PBE0-D3(BJ)": 5.6, "r²SCAN-D4": 5.4, "ωB97M(2)": 5.6, "CCSD(T)": 6.4}, "spread_across_methods_in_powers_of_ten": 1.1, "in_ωB97M-V": {"set_by": "the products' parting", "ΔH_kJ_per_mol": 149, "log10_of_the_prefactor_of_exp(−ΔH/RT)_per_s": 18.0}}}, "species": [{"species": "ReMe(CO)5", "name": "pentacarbonyl(methyl)rhenium", "formula": "C6H3O5Re", "spin": "singlet", "spins_tried": ["singlet", "triplet", "quintet"], "starts_relaxed": {"by the learned potential": 28, "by DFT, until clearly higher": 3}, "in_PBE0-D3(BJ)": {"bonds_to_the_centre": [{"ligand": "Me", "count": 1, "distances_Å": {"Re–C": 2.273}, "bond_order": 0.52, "relaxed_force_constant_N_per_m": 163, "ligand's_intrinsic_charge_e": -0.33}, {"ligand": "CO", "count": 4, "distances_Å": {"Re–C": 1.989}, "bond_order": 0.81, "relaxed_force_constant_N_per_m": 267, "ligand's_intrinsic_charge_e": -0.01}, {"ligand": "CO", "count": 1, "distances_Å": {"Re–C": 1.962}, "bond_order": 0.94, "relaxed_force_constant_N_per_m": 318, "ligand's_intrinsic_charge_e": -0.1}], "angles_degrees": {"C–Re–C": [85, 86, 87, 89, 90, 94, 95, 171, 179]}, "centre's_charge_e": {"intrinsic": 0.48, "Bader": 1.34}, "dipole_moment_D": 0.09, "highest_filled_level_eV": -7.58, "orbital_gap_eV": 5.8, "zero_point_energy_kJ_per_mol": 207.2, "entropy_at_298_K_J_per_mol_K": 495, "strongest_harmonic_infrared_bands_[cm⁻¹,km/mol]": [[410, 134], [619, 146], [638, 113], [2088, 1044], [2112, 3668]], "atoms_Å": "Re 0.000 0.000 0.000; C 0.450 1.256 1.840; H 0.838 2.236 1.563; H 1.197 0.772 2.469; H -0.443 1.411 2.446; C -0.180 1.730 -0.965; O -0.274 2.741 -1.472; C -1.913 0.118 0.532; O -2.990 0.215 0.875; C 1.969 0.055 -0.286; O 3.096 0.115 -0.408; C -0.359 -1.093 -1.589; O -0.564 -1.730 -2.515; C 0.225 -1.562 1.212; O 0.360 -2.422 1.941"}}, {"species": "ReMe(CO)4", "name": "tetracarbonyl(methyl)rhenium", "formula": "C5H3O4Re", "spin": "singlet", "spins_tried": ["singlet", "triplet", "quintet"], "starts_relaxed": {"by the learned potential": 30, "by DFT, until clearly higher": 3}, "in_PBE0-D3(BJ)": {"bonds_to_the_centre": [{"ligand": "Me", "count": 1, "distances_Å": {"Re–C": 2.153}, "bond_order": 0.6, "relaxed_force_constant_N_per_m": 157, "ligand's_intrinsic_charge_e": -0.39}, {"ligand": "CO", "count": 2, "distances_Å": {"Re–C": 1.988}, "bond_order": 0.82, "relaxed_force_constant_N_per_m": 256, "ligand's_intrinsic_charge_e": -0.01}, {"ligand": "CO", "count": 1, "distances_Å": {"Re–C": 1.898}, "bond_order": 1.22, "relaxed_force_constant_N_per_m": 359, "ligand's_intrinsic_charge_e": -0.06}, {"ligand": "CO", "count": 1, "distances_Å": {"Re–C": 1.924}, "bond_order": 1.09, "relaxed_force_constant_N_per_m": 289, "ligand's_intrinsic_charge_e": -0.09}], "angles_degrees": {"C–Re–C": [86, 88, 90, 93, 134, 141, 174]}, "centre's_charge_e": {"intrinsic": 0.57, "Bader": 1.34}, "dipole_moment_D": 1.44, "highest_filled_level_eV": -7.05, "orbital_gap_eV": 3.93, "zero_point_energy_kJ_per_mol": 182.0, "entropy_at_298_K_J_per_mol_K": 452, "strongest_harmonic_infrared_bands_[cm⁻¹,km/mol]": [[398, 79], [597, 57], [2057, 1238], [2085, 708], [2104, 1934]], "atoms_Å": "Re 0.000 0.000 0.000; C 0.814 0.767 1.840; H 1.318 0.073 2.511; H 0.212 1.464 2.421; H 1.614 1.372 1.362; C 1.224 -1.554 0.196; O 1.896 -2.462 0.311; C -1.437 -1.171 -0.412; O -2.320 -1.884 -0.576; C 0.274 0.096 -1.901; O 0.528 0.226 -3.011; C -1.247 1.548 -0.004; O -1.984 2.412 -0.003"}}, {"species": "CO", "name": "carbon monoxide", "formula": "CO", "smiles": "[C-]#[O+]", "spin": "singlet"}], "run_times": ["search over shapes, conformers and spins, with the learned potential OrbMol-v2, 3 runs (2 to 15 atoms): 11 to 101 s each on 4 vCPUs (AMD EPYC, Intel Xeon).", "PBE0-D3(BJ) relaxations and vibrations, in the DFT code, 2 runs (13 to 15 atoms): 778 to 1,627 s each on 8 vCPUs (AMD EPYC).", "single points in four functionals, with PBE0's charges and bond orders, in the DFT code, 2 runs (13 to 15 atoms): 221 to 302 s each on 8 vCPUs (AMD EPYC).", "PBE0-D3(BJ) relaxations and vibrations, in the DFT code (2 atoms): 6 s on 4 vCPUs (AMD EPYC).", "single points in four functionals, with PBE0's charges and bond orders, in the DFT code (2 atoms): 9 s on 4 vCPUs (AMD EPYC).", "PBE0 single points without and with spin–orbit coupling, in the DFT code, 2 runs (13 to 15 atoms): 22 to 24 s each on 8 vCPUs (AMD EPYC).", "CCSD(T) in a triple-zeta basis, and MP2 in a quadruple-zeta one, in the DFT code (15 atoms): 902 s on 32 vCPUs (AMD EPYC).", "CCSD(T) in a triple-zeta basis, and MP2 in a quadruple-zeta one, in the DFT code (13 atoms): 471 s on 16 vCPUs (AMD EPYC).", "PBE0 single points without and with spin–orbit coupling, in the DFT code (2 atoms): 3 s on 4 vCPUs (AMD EPYC).", "CCSD(T) in a triple-zeta basis, and MP2 in a quadruple-zeta one, in the DFT code (2 atoms): 3 s on 4 vCPUs (AMD EPYC).", "PBE0-D3(BJ) single points of the two unrelaxed fragments, in the DFT code (13 atoms): 40 s on 8 vCPUs (AMD EPYC)."]}